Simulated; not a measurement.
{"series": "Knocking Al, kicked with any ligands of its own, off bare Al(110), along the normal, after a modification (added O)", "what_changes": "the coverage, and with it the site", "about": "These values are gathered from the members' own records, and the series may have further members that aren't given here. A pair of members is compared in the methods that have both. The methods disagree on it if two put it in opposite orders, each by more than any stated margin, and it's otherwise too close to tell if one is within that margin. Signs are counted likewise. A percentage is null where the mean size is within the margin. Agreement between methods doesn't show that they're right.", "quantities": [{"quantity": "the least kick that takes it off, in eV", "methods_and_checks": ["Molecular dynamics in r²SCAN in VASP, on few k-points, with each threshold found to within 3%. Where surfaces are compared, each has one site, chosen for its few bonds to the host, and beside a foreign atom if any is. It needn't be the easiest site. A group's atoms all get the same velocity, and the threshold for a recoil of just one of them could be quite different. A sample was searched again in other functionals. Three thresholds in r²SCAN were checked against electron-beam damage. A threshold's largest part is the energy to free an atom, which was checked by 24 elements' cohesive energies, without zero-point or spin–orbit terms. In r²SCAN those are a mean of 0.36 eV (6%) off, and the differences between elements 0.51 eV (25%), of which 94% have the right sign. The three thresholds meet the marks that were set beforehand, but those differences miss theirs, of 20%, so a comparison between elemental solids is rough."], "members": [{"member": "none: Al from atom 56, with 7 bonds to Al", "r²SCAN": 3.97}, {"member": "1 in the cell, or 1.1 per nm²: Al from atom 56, with 7 bonds to Al and O", "r²SCAN": 5.37}, {"member": "2 in the cell, or 2.2 per nm²: Al from atom 55, with 8 bonds to Al and O", "note": "It probably has to squeeze past another atom.", "r²SCAN": 8.29}, {"member": "4 in the cell, or 4.4 per nm²: Al from atom 56, with 5 bonds to Al and O", "note": "Al₂O leaves. Its own record lists doubts.", "r²SCAN": 10.3}, {"member": "6 in the cell, or 6.7 per nm²: Al from atom 54, with 11 bonds to Al and O", "r²SCAN": 8.45}, {"member": "8 in the cell, or 8.9 per nm²: Al from atom 61, with 6 bonds to Al and O", "r²SCAN": 14.8}]}, {"quantity": "the frozen removal energy, in eV", "methods_and_checks": ["In VASP, on few k-points. The energy to take the kicked atoms far away with every atom frozen, theirs and the slab's, as single points on the r²SCAN structure. The slab and the free atoms are each neutral, and each the lowest that a few starting spins led to. The other methods start from r²SCAN's electronic states, and only rVV10 has long-range dispersion. Nothing relaxes, so it's more than a desorption energy. It can't be measured."], "members": [{"member": "none: Al from atom 56, with 7 bonds to Al", "r²SCAN": 3.84, "r²SCAN+rVV10": 4.0, "PBEsol": 4.06, "RPBE": 3.32}, {"member": "1 in the cell, or 1.1 per nm²: Al from atom 56, with 7 bonds to Al and O", "r²SCAN": 4.64, "r²SCAN+rVV10": 4.83, "PBEsol": 4.81, "RPBE": 3.9}, {"member": "2 in the cell, or 2.2 per nm²: Al from atom 55, with 8 bonds to Al and O", "r²SCAN": 5.37, "r²SCAN+rVV10": 5.56, "PBEsol": 5.57, "RPBE": 4.51}, {"member": "4 in the cell, or 4.4 per nm²: Al from atom 56, with 5 bonds to Al and O", "note": "Its own record lists doubts.", "r²SCAN": 11.78, "r²SCAN+rVV10": 11.95, "PBEsol": 11.32, "RPBE": 9.99}, {"member": "6 in the cell, or 6.7 per nm²: Al from atom 54, with 11 bonds to Al and O", "r²SCAN": 9.01, "r²SCAN+rVV10": 9.2, "PBEsol": 8.85, "RPBE": 7.62}, {"member": "8 in the cell, or 8.9 per nm²: Al from atom 61, with 6 bonds to Al and O", "r²SCAN": 13.2, "r²SCAN+rVV10": 13.38, "PBEsol": 12.85, "RPBE": 11.48}], "agreement": {"margin": 0.1, "all methods": {"on_each_member's_sign": {"agree": 6, "disagree": 0}, "on_each_pair's_order": {"agree": 15, "disagree": 0}}, "r²SCAN+rVV10 against r²SCAN": {"on_each_member's_sign": {"agree": 6, "disagree": 0}, "on_each_pair's_order": {"agree": 15, "disagree": 0}, "mean_difference": 0.18, "mean_absolute_difference_as_percent_of_the_mean_size": 2.3, "mean_absolute_difference_in_changes_between_members_as_percent_of_their_mean_size": 0.3}, "PBEsol against r²SCAN": {"on_each_member's_sign": {"agree": 6, "disagree": 0}, "on_each_pair's_order": {"agree": 15, "disagree": 0}, "mean_difference": -0.0633, "mean_absolute_difference_as_percent_of_the_mean_size": 3.3, "mean_absolute_difference_in_changes_between_members_as_percent_of_their_mean_size": 7.5}, "RPBE against r²SCAN": {"on_each_member's_sign": {"agree": 6, "disagree": 0}, "on_each_pair's_order": {"agree": 15, "disagree": 0}, "mean_difference": -1.17, "mean_absolute_difference_as_percent_of_the_mean_size": 14.7, "mean_absolute_difference_in_changes_between_members_as_percent_of_their_mean_size": 13.7}}}]}